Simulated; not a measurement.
{"formula": "Ag2InAlSe4", "space_group": "I-4", "property": "point defect", "of": {"defect": "interstitial H"}, "method": {"name": "HSE06 supercell at one k-point, with the atoms held where r²SCAN+rVV10 left them after a search in PBEsol, and corrected for its size", "program": "VASP 6.6.1, with our DFT code for the band gap and the permittivities, and pydefect 0.10.1 for the correction", "known_error": "Hydrogen's levels were 0.09 eV from measured ones on average in eight semiconductors."}, "notes": ["Charges from +1 to −1 were calculated, in a supercell of 48 atoms whose images lie 11.1 Å apart. There, at one mean-value k-point, away from Γ, VASP relaxed ten defect structures with PBEsol, and then, with r²SCAN+rVV10, the best at each charge that the defect held. A relaxation stops, often at its first step in the second functional, once it is predicted to gain under 4 meV more in the first or 8 meV in the second, and that gain is counted. One that runs out of steps may have up to 50 meV left. The size correction (after Kumagai and Oba) uses a static permittivity of 9.6 to 9.7 by axis.", "Only its likeliest places were calculated, so a lower one may have been missed. Only the nearest neighbours are listed, so longer bonds may be left out.", "The remaining notes are on the crystal's structure and ground state.", "r²SCAN+rVV10 puts Cu's and Ag's filled d levels too high, so such a compound's gap is typically 0.6 to 1.1 eV too narrow, and can close."], "structure": {"cell": {"a": 6.051, "c": 11.316}, "sites": [["Ag", "2a", 0, 0, 0], ["Ag", "2c", 0, 0.5, 0.25], ["In", "2b", 0, 0, 0.5], ["Al", "2d", 0, 0.5, 0.75], ["Se", "8g", 0.2292, 0.2652, 0.632]], "relaxed_in": "r²SCAN+rVV10", "starting_structure": "a calculated one from the Materials Project"}, "values": {"host_band_gap_eV": 1.61, "stable_charges": [1, -1], "transition_levels": [{"charges": "+1/-1", "above_valence_band_eV": 1.42, "below_conduction_band_eV": 0.18}]}, "ground_state": {"method": "r²SCAN+rVV10", "program": "our DFT code", "energy_above_hull_meV_per_atom": 1, "magnetic_order": "none"}, "notes_on_the_results": {"notes": ["VASP then ran HSE06 on three of the defect's structures and on the perfect cell, with the atoms held. Those are the states that were stable in r²SCAN or might become so, and the hybrid hasn't tested any other charge. The valence-band top is the perfect cell's highest level, moved by r²SCAN's step from its k-point to the true top, and the gap of 1.6 eV is HSE06's by our DFT code.", "As the Fermi level rises through the gap, the defect's charge goes from +1 to −1. (+1/−1) lies 1.42 eV above the valence-band top and 0.18 eV below the conduction-band bottom. It takes more than one electron at once (negative U), and there the charge 0 lies 0.16 eV higher by a hydrogen-like estimate.", "Counting from the valence-band top, the study from r²SCAN+rVV10's energies, in the same gap, has (+1/−1) at 1.26 eV.", "At a charge of +1, it has 1 Se at 1.53 Å. At a charge of −1, it has 1 Al at 1.70 Å and 1 In at 2.07 Å."]}, "run_times": {"this_property": ["Our DFT code, r²SCAN single point, 2 runs (8 atoms): 12 s (200 k-points) and 14 s (4×4×4 k-mesh) on 4 vCPUs.", "Our DFT code, r²SCAN single point with band energies, 3 runs (8 atoms): from 7 s (5×5×5 k-mesh, bands at 4 k-points) to 13 s (4×4×4 k-mesh, bands at 3 k-points) on 4 vCPUs, summing to 31 s.", "Our DFT code, HSE06 single point with band energies (8 atoms, 75 k-points, bands at 2 k-points): 43 s on 16 vCPUs (AMD EPYC).", "Our DFT code, r²SCAN DFPT Γ-point phonons, permittivity and Born charges with their ground state (8 atoms, 5×5×5 k-mesh, 8×8×8 k-mesh for the density and further k-points of its own for the field's response): 3.4 min on 4 vCPUs (AMD EPYC).", "pydefect, finite-size charge corrections, 15 runs: 2 to 3 s each on 4 vCPUs, summing to 32 s.", "Its runs, timed or not, include those on the perfect crystal, and the semilocal search for the defect's structures."]}}